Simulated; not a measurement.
{"formula": "ScFe4Sn", "space_group": "F-43m", "property": "Bader charges", "method": {"name": "r²SCAN, with Bader's analysis of the density", "program": "our DFT code", "known_error": "In our tests on over 100 crystals, our DFT code's and VASP's mean charges of an element differed by 0.01 e in the median, and by about 0.3 e at most, in perchlorates, where our DFT code's match a calculation with all the electrons."}, "notes": ["A Bader charge is not an oxidation state: in a salt it's usually smaller, and in an alloy it also counts how the atoms share the space.", "Our own script averages the atoms' charges, and gives any maximum of the density on a bond between two like atoms of a non-metal or metalloid to those atoms.", "Electrons between the atoms, as in an electride, count as an atom's unless the density has a maximum there.", "The values leave out spin–orbit coupling.", "The remaining notes are on the crystal's structure and ground state.", "r²SCAN puts the magnetic metals Cr, Fe and Co too low in energy beside many of their compounds, so one that has been made can seem unstable, most of all where that element is among its competing phases.", "r²SCAN can give a metal moments that are too large, or that the real one lacks, and can choose the wrong order."], "values": {"mean_charges_e": {"Sc": 1.49, "Fe": -0.29, "Sn": -0.35}, "mean_basin_volumes_Å3": {"Sc": 10.8, "Fe": 14.2, "Sn": 21.8}}, "structure": {"cell": {"a": 7.101}, "sites": [["Sc", "4a", 0, 0, 0], ["Fe", "16e", 0.626, 0.626, 0.626], ["Sn", "4c", 0.25, 0.25, 0.25]], "relaxed_in": "r²SCAN", "starting_structure": "a calculated one from the Alexandria database"}, "ground_state": {"method": "r²SCAN", "program": "our DFT code", "energy_above_hull_meV_per_atom": 120, "magnetic_order": "ferromagnetic"}, "run_times": {"this_property": ["Our DFT code, r²SCAN single point with Bader charges (6 atoms, 1,024 k-points, spin-polarised): 23 s on 4 vCPUs (AMD EPYC)."]}}